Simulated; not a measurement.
{"material": "AlN with Zr on 6.25% of the cation sites and compensating vacancies on 2.08% of the cation sites, as a (0001) film at -1% biaxial strain", "series": ["AlN with 3 X on cation sites and 1 cation vacancy, in a cell of 48 formula units, as a film at -1% strain: the element X changes", "AlN with 3 Zr on cation sites and 1 cation vacancy, in a cell of 48 formula units, as a film: the strain changes"], "method": "Plane-wave PAW DFT in our DFT code, with static nuclei, in a neutral periodic cell of 48 formula units, Al44Zr3N48. Structures were searched with the learned potential PET-MAD, which also proposed the steps, and relaxed on r²SCAN+rVV10's forces at the k-point (¼, ¼, ¼). Values in r²SCAN, PBEsol and LDA are each relaxed again in that functional, on its own lattice, and HSE06's are single points on the r²SCAN+rVV10 structures. Energies, gaps and charges are taken on four k-points that include Γ, after a search for lower electronic states, which also tries spin in the main method, and in the others if the gap is narrow. A gap is between the last filled and the first empty level there, a defect's included. The smooth cutoff is centred at 570 eV, or 510 eV in HSE06. The film is a bulk cell with no surfaces, whose plane is held at this strain from the same composition's stress-free wurtzite phase (positive is tensile). Its height is free. The cations are in one fixed quasi-random arrangement. Coordinations are Hoppe's effective ones, with their weighted bond lengths. The dopants' and vacancies' sites aren't searched again in the reversed state, so it can differ in energy. Uniform reversal is a climbing elastic band on which the columns of atoms along c are held in step. The atoms are otherwise free. A barrier is its top over the starting state. That top wasn't tested for a second unstable direction, so a lower way may lie beside it. The polarisation is half the charge that a reversal moves along c, by Berry phases. Those phases, and the images' and the reversed state's energies, are at (¼, ¼, ¼). The steepest slope is the field along c at which the band's own path would run downhill throughout. Nothing is relaxed in a field, so it only estimates the intrinsic coercive field. Real films switch by nuclei and moving walls, at lower fields. The free path holds no atoms, and its barrier depends on the cell's size. It was searched with PET-MAD, on which its way between the saddles rests. The other methods have only the saddle that is highest in the main one.", "known_errors": ["The checks against measurements give mean differences, for r²SCAN+rVV10 unless another method is named. Our marks were set beforehand. A value's is in brackets, and changes between compositions or stresses have to be within 50% of their size, with 80% going the right way.", "The polarisation, against the remanent one of AlScN, AlBN, AlYN, AlGdN, GaScN and ZnMgO films: 7% off on 15 values (mark 10%); the changes are 37% off; 6 of 6 go the right way. This met our marks.", "The steepest slope of a uniform reversal's energy against its polarisation, in stress-free cells, against alloy films' coercive fields: 4.0 times as large on 9 values (mark 50%). This missed our marks. In clamped AlScN it's 6 times. Films switch by nuclei and moving walls.", "That slope's relative changes, against those of coercive fields: the changes are 39% off; 12 of 14 go the right way. This met our marks.", "Barriers have no measured values. Other dopants weren't checked, nor the effects of vacancies.", "VASP's r²SCAN+rVV10 differs by 1% on 6 barriers (of 228 meV per formula unit on average).", "In undoped crystals, on 24 barriers (of 409 meV per formula unit on average), the differences from the RPA are 3% for r²SCAN+rVV10, 4% for r²SCAN, 8% for PBEsol, 4% for LDA and 2% for HSE06.", "The free path is searched twice, the second time harder, and the lower sound one is kept. ", "Our DFT code warns that the Berry phases' mesh is coarse, but 2×2×4 k-points changed 7 polarisations by 0.2% at most.", "Another quasi-random arrangement of the dopants changed 12 uniform barriers by 4% on average, and 19 meV per formula unit at most."], "starting_state": {"r²SCAN+rVV10": {"a_A": 3.117, "c_A": 4.991, "c_over_a": 1.601, "mean_u": 0.3843, "least_and_most_buckling_of_a_column_A": [0.39, 0.64], "volume_per_cation_site_A3": 21.0, "by_element": {"Al": {"coordination": 4.0, "bond_A": 1.883, "bader_charge_e": 2.5}, "Zr": {"coordination": 3.9, "bond_A": 2.044, "bader_charge_e": 2.3}, "N": {"coordination": 3.9, "bond_A": 1.889, "bader_charge_e": -2.44}}, "mean_stress_in_the_plane_GPa": -4.5}, "gap_eV": {"r²SCAN+rVV10": 2.85, "HSE06": 3.7}}, "uniform_reversal": {"by the layered hexagonal structure": {"motion": "Each buckled layer flattens, and buckles the other way.", "barrier_meV_per_formula_unit": {"r²SCAN+rVV10": 399.9, "r²SCAN": 404.4, "PBEsol": 360.8, "LDA": 368.2, "HSE06": 394.0}, "polarisation_uC_per_cm2": {"r²SCAN+rVV10": 131.0, "r²SCAN": 130.9, "PBEsol": 129.8, "LDA": 131.5}, "steepest_slope_as_a_field_there_and_back_MV_per_cm": {"r²SCAN+rVV10": [34.5, 34.7], "r²SCAN": [34.4, 34.7], "PBEsol": [31.5, 31.6], "LDA": [33.0, 33.0]}, "reversed_state's_energy_meV_per_formula_unit": {"r²SCAN+rVV10": 0.1, "r²SCAN": 0.2, "PBEsol": 0.2, "LDA": 0.1}, "r²SCAN+rVV10": {"anions'_mean_travel_against_the_cations_A": 1.159, "effective_charge_of_an_anion_over_that_travel_e": -2.96, "images": {"charge_switched_uC_per_cm2": [0.0, 7.9, 20.1, 38.4, 63.4, 96.1, 131.0, 165.8, 198.1, 222.7, 241.1, 253.9, 262.0], "energy_meV_per_formula_unit": [0.0, 19.2, 72.4, 154.4, 257.7, 359.7, 400.0, 360.2, 260.3, 158.6, 76.7, 20.4, 0.1], "largest_force_left_eV_per_A": 0.03}}, "top": {"r²SCAN+rVV10": {"a_A": 3.117, "c_A": 4.497, "c_over_a": 1.443, "mean_u": 0.5, "least_and_most_buckling_of_a_column_A": [-0.05, 0.06], "volume_per_cation_site_A3": 18.93, "by_element": {"Al": {"coordination": 3.4, "bond_A": 1.813, "bader_charge_e": 2.52}, "Zr": {"coordination": 4.1, "bond_A": 2.007, "bader_charge_e": 2.3}, "N": {"coordination": 3.4, "bond_A": 1.821, "bader_charge_e": -2.46}}, "mean_stress_in_the_plane_GPa": -35.4}, "gap_eV": {"r²SCAN+rVV10": 2.84, "HSE06": 3.6}}}}, "lowest_free_path_found": {"search": "PET-MAD relaxed 10 paths, towards 1 reversed state. The one that was kept, by its r²SCAN+rVV10 top, began as the route by the layered hexagonal structure, taken by single columns. It has 23 high summits in PET-MAD, of which r²SCAN+rVV10 refined 2.", "barrier_meV_per_formula_unit": {"r²SCAN+rVV10": 76.4, "r²SCAN": 72.5, "PBEsol": 74.9, "LDA": 78.6, "HSE06": 72.8}, "r²SCAN+rVV10": {"barrier_eV_per_cell": 3.67, "barrier_over_the_lowest_uniform_one": 0.19, "columns_at_the_top": {"under a fifth of the way": 12, "on their way": 2, "over four fifths of the way": 10}}, "top": {"r²SCAN+rVV10": {"a_A": 3.117, "c_A": 5.086, "c_over_a": 1.631, "mean_u": 0.4867, "least_and_most_buckling_of_a_column_A": [-0.66, 0.69], "volume_per_cation_site_A3": 21.4, "by_element": {"Al": {"coordination": 3.9, "bond_A": 1.878, "bader_charge_e": 2.5}, "Zr": {"coordination": 3.9, "bond_A": 2.037, "bader_charge_e": 2.31}, "N": {"coordination": 3.8, "bond_A": 1.884, "bader_charge_e": -2.44}}, "mean_stress_in_the_plane_GPa": -4.9}, "gap_eV": {"r²SCAN+rVV10": 2.71, "HSE06": 3.55}}}, "changes": {"from": "AlN with Zr on 6.25% of the cation sites and compensating vacancies on 2.08% of the cation sites, as a (0001) film at 0% biaxial strain", "the barrier to uniform reversal by the layered hexagonal structure, in meV per formula unit": {"r²SCAN+rVV10": 70.1, "r²SCAN": 68.6, "PBEsol": 68.4, "LDA": 71.5, "HSE06": 69.1, "methods_agree_on_the_sign": "yes"}, "the barrier on the lowest free path found, in meV per formula unit": {"r²SCAN+rVV10": -4.6, "r²SCAN": -5.9, "PBEsol": -4.0, "LDA": -2.6, "HSE06": -5.6, "methods_agree_on_the_sign": "yes"}, "the polarisation that reverses by the layered hexagonal structure, in μC/cm²": {"r²SCAN+rVV10": 5.3, "r²SCAN": 5.2, "PBEsol": 5.6, "LDA": 5.6, "methods_agree_on_the_sign": "yes"}}, "r²SCAN+rVV10_structure_at_the_top_by_the_layered_hexagonal_structure": {"cell_A": [[9.352, 0.0, 0.0], [0.0, 10.799, 0.0], [0.0, 0.0, 8.994]], "fractional_positions": {"Al": "0.9993 0.0025 0.9710; 0.1641 0.2550 0.9722; 0.0007 0.1684 0.2176; 0.1624 0.4195 0.2210; 0.9963 0.0026 0.4693; 0.1625 0.2576 0.4714; 0.9994 0.1702 0.7242; 0.1642 0.4195 0.7234; 0.9978 0.5013 0.9708; 0.1658 0.7473 0.9692; 0.0018 0.6648 0.2219; 0.1628 0.9143 0.2079; 0.9939 0.4969 0.4719; 0.1624 0.7450 0.4713; 0.0007 0.6641 0.7183; 0.1619 0.9162 0.7325; 0.3312 0.9998 0.9705; 0.5017 0.2478 0.9862; 0.3289 0.1686 0.2082; 0.5006 0.4136 0.2134; 0.5035 0.2550 0.4614; 0.3306 0.1680 0.7362; 0.3315 0.5023 0.9870; 0.4980 0.7483 0.9546; 0.3302 0.6684 0.2255; 0.5003 0.9168 0.2057; 0.3350 0.4998 0.4613; 0.5054 0.7442 0.4801; 0.3295 0.6698 0.7157; 0.5019 0.9170 0.7324; 0.6690 0.9985 0.9704; 0.8324 0.2479 0.9713; 0.6686 0.1645 0.2197; 0.8308 0.4121 0.1881; 0.6709 0.9995 0.4689; 0.8336 0.2511 0.4704; 0.6694 0.1630 0.7225; 0.8337 0.4179 0.7544; 0.8372 0.7528 0.9540; 0.8360 0.9188 0.2200; 0.6747 0.4960 0.4710; 0.8332 0.7498 0.4798; 0.6721 0.6674 0.7284; 0.8362 0.9197 0.7183", "Zr": "0.3325 0.0008 0.4706; 0.5101 0.4215 0.7505; 0.6690 0.6554 0.1899", "N": "0.0017 0.0027 0.2184; 0.1656 0.2527 0.2199; 0.0013 0.1674 0.4725; 0.1652 0.4223 0.4684; 0.0011 0.0036 0.7218; 0.1669 0.2530 0.7238; 0.0022 0.1669 0.9693; 0.1665 0.4200 0.9760; 0.9951 0.5004 0.2155; 0.1654 0.7496 0.2209; 0.9976 0.6631 0.4729; 0.1519 0.9092 0.4694; 0.9996 0.4995 0.7275; 0.1645 0.7521 0.7196; 0.0003 0.6679 0.9670; 0.1654 0.9154 0.9712; 0.3312 0.0001 0.2173; 0.4986 0.2449 0.2206; 0.3320 0.1822 0.4714; 0.4995 0.4182 0.4694; 0.3309 0.9991 0.7238; 0.5010 0.2375 0.7253; 0.3303 0.1661 0.9732; 0.4934 0.4136 0.9822; 0.3330 0.5016 0.2247; 0.4903 0.7542 0.2164; 0.3335 0.6685 0.4710; 0.5130 0.9090 0.4714; 0.3241 0.5069 0.7219; 0.4994 0.7497 0.7201; 0.3321 0.6678 0.9701; 0.4983 0.9175 0.9667; 0.6665 0.9975 0.2181; 0.8339 0.2460 0.2152; 0.6664 0.1652 0.4684; 0.8383 0.4107 0.4712; 0.6679 0.9976 0.7214; 0.8313 0.2498 0.7263; 0.6658 0.1633 0.9741; 0.8356 0.4132 0.9712; 0.6687 0.4812 0.2486; 0.8452 0.7557 0.2184; 0.6700 0.6661 0.4719; 0.8347 0.9169 0.4698; 0.6853 0.5072 0.6932; 0.8378 0.7541 0.7172; 0.6685 0.6738 0.9586; 0.8358 0.9185 0.9686"}}, "run_times": ["one route's r²SCAN+rVV10 relaxations and elastic bands in our DFT code, with starts and steps from PET-MAD (95 atoms): 691 s on 8 vCPUs (AMD EPYC 9755).", "a search for paths with PET-MAD, and its r²SCAN+rVV10 saddles in our DFT code, 2 runs (95 atoms): 2,564 to 4,195 s each on 16 vCPUs (AMD EPYC 9755, Intel Xeon 6975P-C).", "r²SCAN+rVV10 single points in our DFT code, with a search for lower electronic states and Bader charges (95 atoms): 316 s on 8 vCPUs (AMD EPYC 9755).", "the phases, bands and saddle relaxed again in r²SCAN, in our DFT code, with steps from PET-MAD (95 atoms): 369 s on 8 vCPUs (AMD EPYC 9755).", "r²SCAN single points in our DFT code, with a search for lower electronic states (95 atoms): 199 s on 8 vCPUs (AMD EPYC 9755).", "the phases, bands and saddle relaxed again in PBEsol, in our DFT code, with steps from PET-MAD (95 atoms): 277 s on 8 vCPUs (AMD EPYC 9755).", "PBEsol single points in our DFT code, with a search for lower electronic states (95 atoms): 35 s on 8 vCPUs (AMD EPYC 9755).", "the phases, bands and saddle relaxed again in LDA, in our DFT code, with steps from PET-MAD (95 atoms): 335 s on 8 vCPUs (AMD EPYC 9755).", "LDA single points in our DFT code, with a search for lower electronic states (95 atoms): 29 s on 8 vCPUs (AMD EPYC 9755).", "HSE06 single points in our DFT code, with a search for lower electronic states (95 atoms): 22 s on one H100.", "r²SCAN+rVV10 single points in our DFT code, with a search for lower electronic states and Berry phases (95 atoms): 309 s on 8 vCPUs (AMD EPYC 9755).", "r²SCAN single points in our DFT code, with a search for lower electronic states and Berry phases (95 atoms): 314 s on 8 vCPUs (AMD EPYC 9755).", "PBEsol single points in our DFT code, with a search for lower electronic states and Berry phases (95 atoms): 67 s on 8 vCPUs (AMD EPYC 9755).", "LDA single points in our DFT code, with a search for lower electronic states and Berry phases (95 atoms): 63 s on 8 vCPUs (AMD EPYC 9755)."]}